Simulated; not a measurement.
{"formula": "Sc2S3", "space_group": "P-1", "property": "point defect", "of": {"defect": "Zr on Sc's site", "site": ["Sc", "2i", 0.3329, 0.8409, 0.4778]}, "method": {"name": "r²SCAN supercell at one k-point, searched from several starting structures in PBEsol, corrected for its size, and set against HSE06's band edges", "program": "VASP 6.6.1, with our DFT code for the band edges and the permittivity, and pydefect 0.10.1 for the correction"}, "notes": ["Only the nearest neighbours are listed, so longer bonds may be left out.", "The remaining notes are on the crystal's structure and ground state.", "The gap in r²SCAN is typically 20 to 30% too narrow, by our tests."], "caution": "Some of these results are doubtful; see the notes after them.", "values": {"host_band_gap_eV": 2.23, "stable_charges": [1, 0], "further_charges_may_be_stable": true, "transition_levels": [{"charges": "+1/0", "above_valence_band_eV": null, "below_conduction_band_eV": null}], "formation_energy_with_fermi_level_at_valence_band_top_eV": {"+1": -1.64, "0": null}, "formation_energy_with_fermi_level_in_mid_gap_eV": -0.52, "growth_for_these_energies": {"favours_the_defect": "most", "chemical_potentials_from_elements_at_0_K_eV": {"Zr": -1.82, "Sc": -2.62}, "in_equilibrium_with": ["solid Zr₂S₃ (structure by analogy)"]}, "unpaired_electrons": {"+1": 0, "0": 1}}, "structure": {"cell": {"a": 6.41, "b": 6.409, "c": 12.266, "alpha": 79.98, "beta": 85.02, "gamma": 60.04}, "sites": [["Sc", "1a", 0, 0, 0], ["Sc", "1g", 0, 0.5, 0.5], ["Sc", "2i", 0.3324, 0.3327, 0], ["Sc", "2i", 0.3329, 0.8409, 0.4778], ["Sc", "2i", 0.3349, 0.7474, 0.7531], ["S", "2i", 0.0086, 0.7069, 0.8806], ["S", "2i", 0.0258, 0.1134, 0.6186], ["S", "2i", 0.3214, 0.4858, 0.6185], ["S", "2i", 0.3335, 0.0309, 0.8806], ["S", "2i", 0.343, 0.6171, 0.1213], ["S", "2i", 0.3467, 0.218, 0.3815]], "relaxed_in": "r²SCAN", "starting_structure": "a guess, made by putting other elements into another crystal's structure, and relaxing or resizing it with learned potentials"}, "ground_state": {"method": "r²SCAN", "program": "our DFT code", "energy_above_hull_meV_per_atom": 12, "magnetic_order": "none"}, "notes_on_the_results": {"notes": ["Charges from +1 to −1 were calculated, in a supercell of 60 atoms whose images lie 11.1 Å apart. There, at one mean-value k-point, away from Γ, VASP relaxed twelve defect structures with PBEsol, and then, with r²SCAN, the best at each charge that the defect held. A relaxation stops, often at its first step in the second functional, once it is predicted to gain under 4 meV more in the first or 8 meV in the second, and that gain is counted. One that runs out of steps may have up to 50 meV left. The size correction (after Kumagai and Oba) uses a static permittivity of 19 to 20 by axis. Of three sites it is on the one that is lowest at a charge of +1, by 0.16 and 0.16 eV in PBEsol. Its other charges were started only there, and on another site its levels may differ. Of the five sites that Sc has, only three were calculated.", "Aligned by the mean electrostatic potential, HSE06's valence-band top lies 0.30 eV below r²SCAN's, and its conduction-band bottom 0.32 eV above r²SCAN's, whose gap is 1.61 eV with the supercell's settings. Unless it is said below, a deep level stays put while those edges move, so its depth changes by that edge's shift.", "It isn't known whether the defect can turn negative.", "At a charge of +1, it has 6 S at 2.52 to 2.63 Å, where Sc had 6 S at 2.54 to 2.64 Å. At a charge of 0 the defect has the localised electron. 32% of its orbital is on one Zr, with 20% on one Sc nearby. The Zr's 6 bonds to S, of 2.52 to 2.63 Å, change by between −0.02 and +0.05 Å.", "The following capture's numbers are only for information, and aren't settled, since the energy of one of its two charges isn't. At a charge of 0 the defect can capture a hole from the valence-band top, which frees 1.95 eV. The atoms then move, by 1.2 amu^½ Å in mass-weighted distance, and give 0.28 eV to phonons, so the emission peaks at 1.66 eV. Of that relaxation, 0.15 eV is the correction for the cell's size, mostly for the ions' polarisation beyond it. The motion and its forces are only those within the cell. By the forces that set off that motion, the phonons' mean energy is 38 meV, and so the Huang–Rhys factor is 7.5. That makes the band 0.24 eV wide at half its height in the cold, and 0.31 eV at 300 K. The two states' parabolas cross 2.4 eV up, which is the classical barrier to capture without light. Any error in HSE06's gap passes into these energies.", "Where Zr has a partly filled d or f shell, its levels are less sure, since r²SCAN misplaces such a shell. At a charge of −1 the extra electrons spread widely from each of the search's usual starting structures that settled in PBEsol, whose conduction band lies too low. So four distorted starting structures were relaxed again at a k-point where that band lies 0.07 eV higher. None gave a settled structure with those electrons localised in the gap. A DX centre isn't ruled out.", "At a charge of 0 the electron is loosely trapped. In our tests such ones came out up to 1.1 eV deeper than in HSE06, so that charge's energy and levels aren't settled.", "These numbers aren't settled, and are only for information. With the Fermi level at the valence-band top, the formation energy came out at 0.31 eV at a charge of 0. A localised carrier's energy is from an orbital of the distorted cell without it, and moves with its band edge from r²SCAN to HSE06. Counted from the valence-band top, the runs put the level (+1/0) at 1.95 eV.", "With the Fermi level less than 1.64 eV above the valence-band top its energy is below zero, so it would form until it had pushed the Fermi level back.", "The remaining notes are on the crystal's structure and ground state.", "The crystal lies 12 meV per atom above another structure of this formula, one from the Materials Project in space group Fddd."], "on_the_method": {"known_error": "Twenty donors' levels were 0.15 eV from measured ones on average, but the seven deeper than 0.1 eV were 0.4 off and the worst 1.4; formation energies were 0.5 eV off for Schottky and Frenkel pairs, nearly all in halides, and a like calculation of neutral oxygen vacancies was 0.8 eV off."}}, "run_times": {"this_property": ["Our DFT code, r²SCAN single point (20 atoms, 24 k-points): 12 s on 4 vCPUs (AMD EPYC).", "Our DFT code, HSE06 single point with band energies (20 atoms, 30 k-points, bands at 5 k-points): 3.9 min on 32 vCPUs (AMD EPYC).", "Our DFT code, r²SCAN single point with band energies (20 atoms, 60 k-points, bands at 4 k-points): 14 s on 16 vCPUs (AMD EPYC).", "Our DFT code, r²SCAN DFPT Γ-point phonons, permittivity and Born charges with their ground state (20 atoms, 40 k-points, further k-points of its own for the field's response): 1.8 min on 16 vCPUs (AMD EPYC).", "pydefect, finite-size charge corrections, 15 runs: 2 to 4 s each on 4 vCPUs (AMD EPYC), summing to 37 s.", "Its runs, timed or not, include those on the perfect crystal, and any on an element, but not those behind its hull of competing phases."]}}